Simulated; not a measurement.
{"formula": "CSO3ClF3", "space_group": "P2_1/c", "property": "effective masses", "method": {"name": "r²SCAN+rVV10 without spin–orbit coupling or phonons, as the bare bands' conductivity masses, averaged over each edge's carriers at 300 K", "program": "The DFT code and BoltzTraP2 26.3.1"}, "notes": ["A carrier's mass is the harmonic mean over directions.", "The distance to the next band is the least at one k-point, among the states within 0.1 eV of the edge.", "Values are capped at 50 mₑ. A heavier mass is only rough, and the interpolation's noise can make it far too light.", "Coordinates of k are in the reciprocal axes of the conventional cell.", "The remaining notes are on the crystal's structure and ground state.", "In a crystal of molecules, the gap in r²SCAN+rVV10 was typically 35 to 45% narrower than by G₀W₀ in our tests."], "caution": "Some of these results are doubtful; see the notes after them.", "values": {"electron_mass_mₑ": 2.1, "electron_masses_by_direction_mₑ": {"along [101]": 0.74, "along [10−1]": 14, "along b": "over 50"}, "electron_density_of_states_mass_mₑ": 7.3, "effective_density_of_conduction_states_at_300_K_per_cm3": 4.9e+20, "conduction_bottom_at": "near k = (0.42, 0, −0.43)", "distance_to_the_next_conduction_band_eV": 0.0, "hole_mass_mₑ": 4.8, "hole_masses_by_direction_mₑ": {"at 3° from [101]": 1.7, "at 2° from [10−1]": 42, "along b": "over 50"}, "hole_density_of_states_mass_mₑ": 10, "effective_density_of_valence_states_at_300_K_per_cm3": 8.3e+20, "valence_top_at": "Γ", "distance_to_the_next_valence_band_eV": 0.0}, "structure": {"cell": {"a": 4.982, "b": 22.094, "c": 5.096, "beta": 111.99}, "sites": [["C", "4e", 0.2125, 0.068, 0.3238], ["S", "4e", 0.0204, 0.1613, 0.5206], ["Cl", "4e", 0.387, 0.1889, 0.8249], ["O", "4e", 0.1125, 0.6169, 0.8667], ["O", "4e", 0.1284, 0.713, 0.1285], ["O", "4e", 0.1457, 0.1298, 0.3035], ["F", "4e", 0.0269, 0.5351, 0.269], ["F", "4e", 0.3611, 0.0591, 0.1607], ["F", "4e", 0.3697, 0.052, 0.5875]], "relaxed_in": "r²SCAN+rVV10", "starting_structure": "a calculated one from the Materials Project"}, "ground_state": {"method": "r²SCAN+rVV10", "program": "dft", "energy_above_hull_meV_per_atom": 69, "magnetic_order": "none"}, "notes_on_the_results": {"notes": ["Electrons, whose edge lies at a point near k = (0.42, 0, −0.43): 0.74 mₑ along [101], 13.6 along [10−1] and 110 along b, with a harmonic mean of 2.10. Their density-of-states mass, with all bands and valleys, is 7.28 mₑ. At the edge's own wavevector, the next band lies 0.01 eV higher. Among the states within 0.1 eV of the edge, that vertical distance falls to zero.", "Holes, whose edge lies at Γ: 1.68 mₑ at 3° from [101], 42.0 at 2° from [10−1] and 8400 along b, with a harmonic mean of 4.85. Their density-of-states mass, with all bands and valleys, is 10.3 mₑ. Two bands meet at the edge, to within 5 meV."], "on_the_method": {"known_error": "We have no test on crystals of molecules or on bands as narrow as its holes', whose masses depend strongly on the functional, and whose real carriers often hop as small polarons."}}, "run_times": {"this_property": ["r²SCAN+rVV10 single point with band energies, 6 runs (36 atoms, 20 k-points): from 12 s (bands at 2 k-points) to 1.7 min (bands at 320 k-points) on 16 vCPUs (Intel Xeon), summing to 5.5 min.", "BoltzTraP2, band interpolation and Boltzmann transport (36 atoms, 12 bands, 459 irreducible k-points): 7 s on 4 vCPUs (Intel Xeon).", "Together these used 88 vCPU-minutes."]}}